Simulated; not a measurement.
{"formula": "RbPu2SbS8", "space_group": "Cm", "property": "Mössbauer parameters", "of": {"nucleus": "121Sb"}, "method": {"name": "r²SCAN+rVV10", "program": "dft", "known_error": "In our tests its isomer shifts missed 16 measured ones by 0.5 mm/s on average, and its quadrupole couplings missed 83 measured ones of various elements, three of them Sb's, by 10% in the median."}, "notes": ["The parameters are for atoms at rest. Velocities are for the γ ray of 37.13 keV. The coupling is eQVzz, for the ground level's tabulated quadrupole moment Q of −543 mb (Stone, IAEA, INDC(NDS)-0833, 2021).", "The hyperfine field rests on the calculated magnetic order, leaves out its orbital and dipolar parts, and isn't given as a value. At Sb in Pd₂MnSb it was 15% too large (Phys. Rev. C 13, OSTI 7362589).", "The isomer shift is against InSb, from the density at the nucleus by a straight line that is fitted to the measured shifts of 16 sites. In our tests that line put InSb itself at +0.47 mm/s, and not at zero. How well it ranks similar crystals hasn't been tested.", "Spin–orbit coupling is left out, which can move the gradients at and beside Pu and Sb. In our tests it moved some heavy elements' by next to nothing, and Bi's in Bi₂Se₃ by over half.", "The gradients are those of the magnetic state, whose order, uneven filling of the orbitals or slight distortion can give a site a gradient or an asymmetry that the structure's symmetry forbids.", "The remaining notes are on the crystal's structure and ground state.", "A partly filled 5f shell has several states in r²SCAN, and a calculation can end in one that is up to 0.1 eV per atom above the lowest, with another gap and another ranking of the magnetic orders.", "r²SCAN puts the filled 5f levels of plutonium too high and the empty ones too low, so the real gap may be much wider than r²SCAN's.", "r²SCAN+rVV10 can choose the wrong magnetic order, or give one to a crystal that really has none."], "caution": "The crystal's structure or ground state is in some doubt; see the notes after the results.", "values": {"sites": {"Sb": {"isomer_shift_mm_per_s": -4.19, "quadrupole_coupling_mm_per_s": 9.4, "Vzz_1e21_V_per_m2": -21.4, "asymmetry": 0.64, "Vzz_axis": "at 46° to its shortest bond (to S)", "contact_hyperfine_field_T": null}}}, "structure": {"cell": {"a": 7.946, "b": 11.151, "c": 7.124, "beta": 106.4}, "sites": [["Rb", "2a", 0, 0, 0], ["Pu", "4b", 0.1292, 0.2489, 0.533], ["Sb", "2a", 0.4553, 0, 0.8377], ["S", "2a", 0.1584, 0, 0.6098], ["S", "2a", 0.6412, 0, 0.6177], ["S", "4b", 0.3096, 0.3519, 0.2931], ["S", "4b", 0.3224, 0.1679, 0.2836], ["S", "4b", 0.446, 0.2378, 0.8013]], "relaxed_in": "r²SCAN+rVV10", "starting_structure": "a guess, made by putting other elements into another crystal's structure, and relaxing or resizing it with learned potentials"}, "ground_state": {"method": "r²SCAN+rVV10", "program": "dft", "energy_above_hull_meV_per_atom": 0, "magnetic_order": "ferromagnetic", "kind_of_order_is_decided_in_this_method": false}, "notes_on_the_results": {"notes": ["At Sb the calculation gives a contact hyperfine field of −19.9 T, counted as positive along the crystal's net spin moment.", "By Löwdin's projections, Sb's valence shell holds 1.77 s and 2.41 p electrons, of which the p orbital along the axis of Vzz holds 0.96 electrons, and the two across it 0.73 each on average. These counts move charge from anions to cations, so they compare only between sites with like neighbours, and to about 0.03 electron. In our tests such counts followed large changes of a gradient, but not always those of about 10%. In a few test crystals an s electron was worth about −19 mm/s of shift, and a p electron +1.", "The remaining notes are on the crystal's structure and ground state.", "The ground state's moments on plutonium are the spins alone, without the orbital moments that spin–orbit coupling brings. The real moments on plutonium, and their order, may be quite different, or they may vanish.", "The magnetic order is undecided, since the lowest states are too close to rank with confidence."]}, "run_times": {"this_property": ["r²SCAN+rVV10 single point with electric field gradients (12 atoms, 128 k-points, spin-polarised): 2.0 min on 16 vCPUs (Intel Xeon).", "r²SCAN+rVV10 single point (12 atoms, 128 k-points, spin-polarised): 2.7 min on 16 vCPUs (Intel Xeon).", "Together these used 76 vCPU-minutes."]}}